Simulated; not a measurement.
{"formula": "Bi2Te2S", "space_group": "R-3m", "property": "self-trapping of a carrier as a small polaron", "of": {"carrier": "electron"}, "method": {"name": "r²SCAN+rVV10 supercell at one k-point, searched from several distortions in PBEsol, with the carrier's self-interaction avoided by taking its energy from an orbital of the distorted, neutral cell and its forces from a run with a twentieth of it", "program": "VASP 6.6.1, with our DFT code for the permittivities", "known_error": "In 34 cases in oxides and halides, of which only three were free holes, it agreed with measurement on whether a carrier traps itself."}, "notes": ["A starting distortion around a single atom was calculated for Bi, and for no other element.", "The values leave out spin–orbit coupling.", "The remaining notes are on the crystal's structure and ground state.", "The ground state's two gaps alone don't show whether spin–orbit coupling has inverted the bands.", "Without spin–orbit coupling, the gap in r²SCAN+rVV10 of a compound of Pb, Bi or Po can be far wider than the real one, as it is in PbTe and Bi₂Te₃.", "With spin–orbit coupling a gap in r²SCAN+rVV10 is usually too narrow, unless the bands are inverted, so it needn't be nearer the real one than the gap without."], "caution": "The crystal's structure or ground state is in some doubt; see the notes after the results.", "structure": {"cell": {"a": 4.256, "c": 30.538}, "sites": [["Bi", "6c", 0, 0, 0.3901], ["Te", "6c", 0, 0, 0.2185], ["S", "3a", 0, 0, 0]], "relaxed_in": "r²SCAN+rVV10", "starting_structure": "a measured one from the Crystallography Open Database"}, "values": {"trapping_energy_eV": 0.0}, "ground_state": {"method": "r²SCAN+rVV10", "program": "our DFT code", "energy_above_hull_meV_per_atom": 0, "magnetic_order": "none"}, "notes_on_the_results": {"notes": ["The supercell has 50 atoms, and its images lie 11.3 Å apart. In that cell, at one mean-value k-point, away from Γ, VASP relaxed three starting distortions with PBEsol, in which none bound the electron, and then the likeliest of them with r²SCAN+rVV10. In r²SCAN+rVV10, at that k-point, the undistorted cell's lowest empty orbital is 67% on Bi and 28% on Te, counting only what lies within spheres about the atoms, which would miss much of it if it is s-like.", "No self-trapped electron was found. From the likeliest starting structure it spread too far to count as localised in both functionals, even when the forces that it exerts on the atoms were artificially increased. So the trapping energy is given as 0. A large polaron, wider than the cell, isn't ruled out.", "The remaining notes are on the crystal's structure and ground state.", "Learned potentials relaxed some other structures of this formula and put them higher, and DFT didn't calculate them, so one may still be lower."]}, "run_times": {"this_property": ["Our DFT code, r²SCAN single point, 2 runs (5 atoms): 3 s (64 k-points) and 5 s (338 k-points) on 4 vCPUs (AMD EPYC).", "Our DFT code, r²SCAN single point with band energies, 2 runs (5 atoms, 169 k-points): 3 s (bands at 3 k-points) and 6 s (bands at 88 k-points) on 4 vCPUs (AMD EPYC).", "Our DFT code, r²SCAN DFPT Γ-point phonons, permittivity and Born charges with their ground state (5 atoms, 338 k-points, further k-points of its own for the field's response): 2.3 min on 4 vCPUs (Intel Xeon 6975P-C)."]}}